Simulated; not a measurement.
{"formula": "C18H15ClN4O2", "space_group": "P-1", "property": "relaxed structure and formation energy", "method": {"name": "r²SCAN+rVV10", "program": "dft", "known_error": "On molecular and organic crystals with hydrogen in our tests, none with a Hubbard U, it put 14 formation energies 0.1 eV per atom below their measured enthalpies, and made volumes 5% too small, on average. Its competing phases and elements may have used any of our builds. Put on one zero, their energies agreed within 0.13 meV per atom in nine of ten, but about one magnetic run in fifty ended in another state."}, "notes": ["The hull is built from a list of measured and predicted phases of these elements, in the same method. Most of those were relaxed by a learned potential and then loosely by DFT, which in a few left the potential's cell as it was.", "The formation energy leaves out zero-point energy, which matters with so much hydrogen, and in our tests those of compounds rich in N–H bonds lay 0.06 to 0.19 eV per atom below their measured enthalpies.", "The cohesive energy is relative to free atoms, and not to free molecules.", "An organic compound can lie far above the hull and still keep, since its bonds change only over high barriers.", "The groups are judged by their atoms' distances, and leave out bonds to metals.", "A label such as C1 counts that element's sites, in the structure's order.", "The formation energy is relative to graphite, H₂ molecules, O₂ molecules, N₂ molecules and Cl₂ molecules.", "Our list of phases has no other structure of this formula, so none was compared."], "caution": "Some of these results are doubtful; see the notes after them.", "structure": {"cell": {"a": 7.535, "b": 7.727, "c": 13.82, "alpha": 79.3, "beta": 81.19, "gamma": 79.07}, "sites": [["C", "2i", 0.0185, 0.1719, 0.251], ["C", "2i", 0.0518, 0.3229, 0.1803], ["C", "2i", 0.0541, 0.5078, 0.8058], ["C", "2i", 0.1179, 0.8085, 0.6647], ["C", "2i", 0.1195, 0.1995, 0.866], ["C", "2i", 0.1258, 0.0073, 0.2353], ["C", "2i", 0.1876, 0.4898, 0.723], ["C", "2i", 0.1963, 0.2834, 0.4903], ["C", "2i", 0.2168, 0.6435, 0.6528], ["C", "2i", 0.2234, 0.4375, 0.4266], ["C", "2i", 0.2528, 0.1735, 0.7862], ["C", "2i", 0.2537, 0.0021, 0.1531], ["C", "2i", 0.2732, 0.1156, 0.4634], ["C", "2i", 0.2738, 0.1605, 0.0868], ["C", "2i", 0.2868, 0.3177, 0.7152], ["C", "2i", 0.3262, 0.4296, 0.3328], ["C", "2i", 0.382, 0.109, 0.3719], ["C", "2i", 0.4089, 0.2631, 0.3067], ["H", "2i", 0.074, 0.625, 0.0671], ["H", "2i", 0.0859, 0.0919, 0.9241], ["H", "2i", 0.1083, 0.8879, 0.2883], ["H", "2i", 0.1148, 0.2878, 0.5617], ["H", "2i", 0.1663, 0.5679, 0.4462], ["H", "2i", 0.3201, 0.6314, 0.5896], ["H", "2i", 0.3255, 0.0395, 0.7829], ["H", "2i", 0.3391, 0.8782, 0.1385], ["H", "2i", 0.3731, 0.1586, 0.0212], ["H", "2i", 0.3906, 0.3019, 0.6524], ["H", "2i", 0.4158, 0.5701, 0.207], ["H", "2i", 0.3976, 0.5176, 0.915], ["H", "2i", 0.4409, 0.9787, 0.3529], ["H", "2i", 0.4432, 0.6356, 0.0526], ["H", "2i", 0.4899, 0.2573, 0.2349], ["O", "2i", 0.3396, 0.5841, 0.2734], ["O", "2i", 0.4745, 0.4081, 0.8961], ["N", "2i", 0.0265, 0.3616, 0.8733], ["N", "2i", 0.1431, 0.9684, 0.6023], ["N", "2i", 0.1768, 0.3176, 0.0996], ["N", "2i", 0.2467, 0.9535, 0.5219], ["Cl", "2i", 0.2581, 0.7616, 0.9495]], "relaxed_in": "r²SCAN+rVV10", "before_relaxation": {"source": "a measured one from the Crystallography Open Database", "space_group": "P-1", "cell": {"a": 7.673, "b": 7.789, "c": 14.122, "alpha": 78.54, "beta": 80.38, "gamma": 78.21}, "sites": [["C", "2i", 0.0201, 0.1727, 0.2479], ["C", "2i", 0.053, 0.3232, 0.1787], ["C", "2i", 0.0531, 0.5072, 0.8082], ["C", "2i", 0.1165, 0.806, 0.6695], ["C", "2i", 0.1177, 0.1993, 0.8687], ["C", "2i", 0.1277, 0.0085, 0.2324], ["C", "2i", 0.186, 0.4882, 0.7278], ["C", "2i", 0.1952, 0.2806, 0.4938], ["C", "2i", 0.2152, 0.6433, 0.658], ["C", "2i", 0.2232, 0.4333, 0.4302], ["C", "2i", 0.2517, 0.1734, 0.7907], ["C", "2i", 0.2549, 0.0037, 0.1522], ["C", "2i", 0.2674, 0.1138, 0.4672], ["C", "2i", 0.2759, 0.1613, 0.0874], ["C", "2i", 0.2851, 0.3169, 0.7204], ["C", "2i", 0.3206, 0.425, 0.338], ["C", "2i", 0.3705, 0.107, 0.377], ["C", "2i", 0.3979, 0.2599, 0.3117], ["H", "2i", 0.058, 0.623, 0.076], ["H", "2i", 0.0928, 0.101, 0.9174], ["H", "2i", 0.1122, 0.9025, 0.2771], ["H", "2i", 0.1267, 0.2879, 0.5559], ["H", "2i", 0.1758, 0.5458, 0.4492], ["H", "2i", 0.3043, 0.6327, 0.603], ["H", "2i", 0.3194, 0.058, 0.7861], ["H", "2i", 0.3284, 0.8941, 0.1405], ["H", "2i", 0.3647, 0.1549, 0.032], ["H", "2i", 0.3755, 0.3004, 0.6665], ["H", "2i", 0.402, 0.565, 0.217], ["H", "2i", 0.423, 0.506, 0.909], ["H", "2i", 0.4236, 0.9943, 0.3595], ["H", "2i", 0.445, 0.622, 0.062], ["H", "2i", 0.4682, 0.2527, 0.2501], ["O", "2i", 0.3362, 0.5812, 0.2789], ["O", "2i", 0.4853, 0.4108, 0.8938], ["N", "2i", 0.0247, 0.3608, 0.8751], ["N", "2i", 0.1421, 0.9679, 0.6066], ["N", "2i", 0.1788, 0.3192, 0.0991], ["N", "2i", 0.2403, 0.9508, 0.527], ["Cl", "2i", 0.2528, 0.7594, 0.9498]]}}, "values": {"formation_energy_eV_per_atom": -0.125, "energy_above_hull_meV_per_atom": 236, "cohesive_energy_eV_per_atom": 5.12, "band_gap_eV": 1.6, "gap_is_direct": true, "least_direct_gap_eV": 1.6, "density_g_per_cm3": 1.53, "volume_Å3_per_atom": 9.63, "magnetic_order": "none", "covalent_groups_of_non_metals_per_formula_unit": {"C18H13N4O": 1, "H2O": 1}, "dimensions_of_bonding": 0, "is_polar": false, "nearest_neighbours_Å": {"H–O": 0.98, "H–N": 1.04, "C–H": 1.08, "N–N": 1.27, "C–N": 1.32, "C–O": 1.33, "C–C": 1.37, "H–Cl": 2.08}, "neighbours": {"C1 and C7": "3 C at 1.41 to 1.44 Å", "C2, C3, C4 and C13": "1 N at 1.35 to 1.40 Å and 2 C at 1.37 to 1.44 Å", "C5 and C14": "1 H at 1.08 to 1.09 Å, 1 N at 1.32 to 1.33 Å and 1 C at 1.39 to 1.40 Å (N–C–C 120 to 123°)", "C6, C8, C9, C10, C11, C12, C15, C17 and C18": "1 H at 1.08 to 1.09 Å and 2 C at 1.37 to 1.42 Å (C–C–C 119 to 121°)", "C16": "1 O at 1.33 Å and 2 C at 1.40 and 1.41 Å", "H1": "1 N at 1.04 Å, facing 1 Cl at 2.22 Å (N–H···Cl 146°)", "H2, H3, H4, H5, H6, H7, H8, H9, H10, H13 and H15": "1 C at 1.08 to 1.09 Å", "H11": "1 O at 1.02 Å, facing 1 O at 1.53 Å (O–H···O 168°)", "H12 and H14": "1 O at 0.98 Å, facing 1 Cl at 2.08 to 2.12 Å (O–H···Cl 173 to 174°)", "O1": "1 H at 1.02 Å and 1 C at 1.33 Å", "O2": "2 H at 0.98 Å (106° apart)", "N1": "1 H at 1.04 Å and 2 C at 1.33 and 1.35 Å (C–N–C 123°)", "N2 and N4": "1 N at 1.27 Å and 1 C at 1.39 to 1.40 Å (N–N–C 114 to 116°)", "N3": "2 C at 1.32 and 1.35 Å (117° apart)", "Cl": "2 H at 2.08 and 2.12 Å (68° apart)"}, "lowest_mixture_of_other_formulas": [{"formula": "C", "share_of_atoms": 0.438}, {"formula": "NH3·H2O", "space_group": "Pbca", "share_of_atoms": 0.175, "formation_energy_eV_per_atom": -0.675}, {"formula": "NH4Cl", "space_group": "P-43m", "share_of_atoms": 0.15, "formation_energy_eV_per_atom": -0.706, "structure_is_from": "the Materials Project"}, {"formula": "NH4CH2O2N", "space_group": "Ibam", "share_of_atoms": 0.138, "formation_energy_eV_per_atom": -0.731, "structure_is_from": "the Materials Project"}, {"formula": "NH3", "space_group": "P2_13", "share_of_atoms": 0.1, "formation_energy_eV_per_atom": -0.365, "structure_is_from": "the Materials Project"}], "energy_above_that_mixture_meV_per_atom": 236}, "measured": ["Measured at 100 K: a = 7.673 Å, b = 7.789 Å, c = 14.122 Å, α = 78.54°, β = 80.38° and γ = 78.21° (Hazeen et al., Acta Crystallographica E, 2011; COD 2232812). The relaxed volume is 4.0% smaller. In the measured cell, the relaxed fractional coordinates put every atom but H within 0.11 Å of its measured place, and every H within 0.25 Å. A measured place of H is often rough, above all where it was found with X-rays, which hardly see H and put it too near the atom that it is bonded to."], "notes_on_the_results": {"notes": ["DFT reaches this structure both by itself and after a learned potential has taken the relaxation's first steps. No distortion of lower symmetry was looked for, except any that an order of spins or orbitals brings, so the crystal may be unstable against one.", "The strongest bonds, judged by their lengths, form separate C₁₈H₁₃ON₄ and H₂O groups and single Cl atoms, and the shortest contact between those is H–O at 1.53 Å. Between atoms other than H it is O–O at 2.54 Å.", "No moments survive from a start with parallel spins.", "The band gap is direct, at the zone-boundary point k = (0.5, 0.5, 0.5). Here k is in the reciprocal axes of the conventional cell.", "In our tests on crystals of molecules, so narrow a gap in r²SCAN+rVV10 was typically 25 to 40% narrower than HSE06's, which may itself be too narrow."]}, "run_times": {"relaxation_and_ground_state": ["The learned potential PET-MAD, first guess at the structure, which DFT may not use (80 atoms): 69 s on 4 vCPUs (AMD EPYC).", "r²SCAN+rVV10 single point, 2 runs (80 atoms, 18 k-points, spin-polarised): 37 to 38 s each on 16 vCPUs (Intel Xeon).", "r²SCAN+rVV10 relaxation, 4 runs (80 atoms): from 21 s (18 k-points, 2 steps) to 79 s (12 k-points, 14 steps) on 16 vCPUs (Intel Xeon), summing to 3.4 min.", "r²SCAN+rVV10 single point with band energies, 3 runs (80 atoms, 18 k-points): from 21 s (bands at 15 k-points) to 2.2 min (bands at 96 k-points) on 16 vCPUs, summing to 3.2 min.", "Together these used 2.2 vCPU-hours."]}}